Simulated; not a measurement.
{"formula": "Rb3Sc3TiSe8", "space_group": "R-3m", "property": "electric field gradients and quadrupole couplings", "method": {"name": "r²SCAN+rVV10", "program": "dft", "known_error": "In our tests on 74 crystals, 83 quadrupole couplings of various elements lay typically 10% from the measured ones, and within 25% four times in five, though small ones can be far off."}, "notes": ["The gradients are for atoms at rest. Vzz is the tensor's principal value of largest size. A coupling is the size of eQVzz/h, for the isotope's tabulated quadrupole moment Q (Stone, IAEA, INDC(NDS)-0833, 2021). A site's number counts its element's sites in the structure's order."], "caution": "The crystal's structure or ground state is in some doubt; see the notes after the results.", "values": {"sites": {"Rb": {"Vzz_1e21_V_per_m2": -7.33, "asymmetry": 0.44, "isotope": "87Rb", "quadrupole_coupling_size_MHz": 23.7, "highest_NQR_line_MHz": 12.2}, "Sc": {"Vzz_1e21_V_per_m2": -0.49, "asymmetry": 0.28, "Vzz_axis": "towards a neighbouring Se", "isotope": "45Sc", "quadrupole_coupling_size_MHz": 2.63, "highest_NQR_line_MHz": 0.559}, "Ti": {"Vzz_1e21_V_per_m2": -0.137, "asymmetry": 0.0, "isotope": "49Ti", "quadrupole_coupling_size_MHz": 0.819, "highest_NQR_line_MHz": 0.175}, "Se1": {"Vzz_1e21_V_per_m2": 0.36, "asymmetry": 0.0}, "Se2": {"Vzz_1e21_V_per_m2": 6.51, "asymmetry": 0.04}}}, "structure": {"cell": {"a": 7.763, "c": 24.044}, "sites": [["Rb", "9d", 0.5, 0, 0.5], ["Sc", "9e", 0.5, 0, 0], ["Ti", "3a", 0, 0, 0], ["Se", "6c", 0, 0, 0.2708], ["Se", "18h", 0.1609, 0.8391, 0.0609]], "relaxed_in": "r²SCAN+rVV10", "starting_structure": "a calculated one from the Alexandria database"}, "ground_state": {"method": "r²SCAN+rVV10", "program": "dft", "energy_above_hull_meV_per_atom": 11, "magnetic_order": "none"}, "notes_on_the_results": {"notes": ["The remaining notes are on the crystal's structure and ground state.", "At its size, the gap in r²SCAN+rVV10 is typically 20 to 40% too narrow, by our tests, and can be under half the real one."]}, "run_times": {"this_property": ["r²SCAN+rVV10 single point with electric field gradients (15 atoms, 108 k-points): 55 s on 4 vCPUs (Intel Xeon)."]}}